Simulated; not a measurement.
{"formula": "Ba2InTiO6", "space_group": "Fm-3m", "property": "orbital make-up of the electronic states", "method": {"name": "r²SCAN, with Löwdin's projections of the states", "program": "our DFT code", "known_error": "In our tests on 61 crystals, our DFT code and VASP agreed within 0.05 eV on a centre and 1 point on a share nine times in ten, but another choice of orbitals often changes a share by 10 to 60% of itself, and typically moves a centre by 0.1 eV, or by 0.3 for an early metal's d and 0.7 for a metal's p."}, "notes": ["Our DFT code projects the states on free atoms' orbitals, made orthogonal by Löwdin's method, and our own script averages over energy, so counts and shares are approximate.", "A shell's centre is the mean energy of the middle 80% of its filled states, over all its element's atoms, and its marks are the means around their 10% and 90% points. Its count includes its share of the bonds, so a formally empty shell has one too.", "What a shell has below the lowest energy that is counted, as in the 2s bands of N, O and F, is left out, so its count can be short.", "Energies are from the Fermi level, and states are counted down to −12 eV, or −17 for Ba 5p and In 5s. A shell may have gaps between its marks, so its centre is a mean and needn't be a level. Weight in a distant band can pull a mark far out, and the centre too.", "Densities of states are of both spins, and are converged to about 5%, except beside narrow peaks and in dips. Those at the Fermi level are averaged over about 0.1 eV, so beside a steep edge they take in its tail.", "The rest of the states lies in shells that aren't named, such as most elements' outer s, or in no orbital, as between the atoms. Most metals' empty p shells aren't projected on, so their neighbours' counts and shares take in part of that weight.", "The empty d shell of Ba is projected on for the shares, and not for the counts.", "The d shell of Ba is wide enough to take in part of the neighbours' states, so its weight at the Fermi level can be too high.", "These states are calculated without spin–orbit coupling, which would split Ba 5p and In 5p.", "The remaining notes are on the crystal's structure and ground state.", "r²SCAN can give a metal moments that are too large, or that the real one lacks, and can choose the wrong order."], "caution": "The crystal's structure or ground state is in some doubt; see the notes after the results.", "structure": {"cell": {"a": 8.236}, "sites": [["Ba", "8c", 0.25, 0.25, 0.25], ["In", "4a", 0, 0, 0], ["Ti", "4b", 0.5, 0.5, 0.5], ["O", "24e", 0.2617, 0, 0]], "relaxed_in": "r²SCAN", "starting_structure": "a calculated one from the Alexandria database"}, "values": {"filled_shells": {"Ba 5p": {"electrons_per_atom": 5.9, "centre_eV": -10.27, "lower_mark_eV": -10.5, "upper_mark_eV": -9.3}, "In 5s": {"electrons_per_atom": 0.5, "centre_eV": -5.11, "lower_mark_eV": -5.3, "upper_mark_eV": -4.3}, "In 5p": {"electrons_per_atom": 0.7, "centre_eV": -3.16, "lower_mark_eV": -6.6, "upper_mark_eV": -1.1}, "Ti 3d": {"electrons_per_atom": 2.0, "centre_eV": -2.69, "lower_mark_eV": -4.1, "upper_mark_eV": -1.7}, "O 2p": {"electrons_per_atom": 5.0, "centre_eV": -1.67, "lower_mark_eV": -3.8, "upper_mark_eV": -0.4}}, "states_at_the_fermi_level_per_eV_per_atom": 0.58, "mean_states_per_eV_per_atom_in_ranges_from_the_fermi_level": {"−1.5 to 0 eV": 1.06, "−0.3 to 0 eV": 0.74, "0 to 0.3 eV": 0.33, "0 to 1.5 eV": 0.067}, "shares_at_the_fermi_level_percent": {"O 2p": 95, "Ba 5d": 1, "the rest": 3}, "states_at_the_fermi_level_per_eV_per_atom_of_its_element": {"Ba 5d": 0.038, "In 5s": 0.001, "In 5p": 0.023, "Ti 3d": 0.021, "O 2p": 0.92}}, "ground_state": {"method": "r²SCAN", "program": "our DFT code", "energy_above_hull_meV_per_atom": 48, "magnetic_order": "ferromagnetic"}, "notes_on_the_results": {"notes": ["Within 1.5 eV of the Fermi level the density of states, per eV and atom and averaged over about 0.1 eV, is highest (1.35) at −0.75 eV. It stays above half of that from −1.88 to −0.18 eV, which reaches beyond those 1.5 eV. Within 1.5 eV of the Fermi level it is lowest (0.000) at the upper end of that range.", "The remaining notes are on the crystal's structure and ground state.", "The crystal's carriers and moments are those of holes in its anions' p bands. A functional without exact exchange spreads such holes too far, and so can a hybrid on the same symmetric structure. A real crystal would probably trap them, on single anions or in bonds between two, and not be a magnetic metal."]}, "run_times": {"this_property": ["Our DFT code, r²SCAN single point with density of states, 2 runs (10 atoms, 8×8×8 k-mesh, 14×14×14 k-mesh for the density of states, spin-polarised): 18 s each on 16 vCPUs (AMD EPYC).", "Of these, the runs added for the analysis of the shells (methods run: r²SCAN) used 4.8 vCPU-minutes.", "Of these, the runs added for the analysis of the Fermi level (methods run: r²SCAN) used 4.8 vCPU-minutes.", "A calculation may also rest on runs that weren't added for it."]}}